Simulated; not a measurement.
{"reaction": "Ga(iBu)Cl2 → GaHCl2 + Me2C=CH2", "what": "β-Hydride elimination from iBu in dichloro(isobutyl)gallium, in the gas", "ligands": {"iBu": "isobutyl"}, "about": "Each species is calculated as one uncharged molecule in vacuum, in its lowest form found, whatever its form in a real solid, liquid or vapour. Molecules are chosen to fill series, and some have never been made.", "series": ["β-Hydride elimination from iBu in M(iBu)Cl2, in the gas", "β-Hydride elimination from X in GaCl2X, in the gas", "β-Hydride elimination from iBu in Ga(iBu)Z2, in the gas"], "method": {"program": "The DFT code, in Gaussian basis sets, with all electrons and scalar relativity (X2C).", "structures": "Shapes, conformers and spins were searched with the learned potential OrbMol-v2. The lowest few of each spin were then relaxed in PBE0-D3(BJ), which also gave the harmonic vibrations. That used x2c-TZVPPall on C and H, and the energies' basis on other atoms.", "energies": "Single points on those structures, each with a search for lower electronic states, in x2c-TZVPPall (quadruple zeta from K on) with added diffuse functions, and with no counterpoise correction. Open shells are unrestricted, and so is a singlet where that lowers it. Each species has the spin that is lowest in ωB97M-V, which is the main method. ωB97M(2) is a double hybrid.", "CCSD(T)": "On restricted Hartree–Fock orbitals, in x2c-TZVPPall, plus MP2's change on going to x2c-QZVPPall with added diffuse functions. Hf to Hg instead have cc-pwCVTZ-PP and cc-pwCVQZ-PP, with core potentials. The valence is correlated, with any shells just under it, and the rest is frozen. It isn't extrapolated to a complete basis.", "thermal_terms": "An ideal gas at 1 bar, of rigid rotors with PBE0-D3(BJ)'s unscaled harmonic vibrations. The entropy of modes under about 100 cm⁻¹ is damped by Grimme's formula. Only one conformer counts, so entropies and free energies of floppy molecules are rough. All the methods share these terms, and the spin–orbit shift.", "charges_and_bond_orders": "Intrinsic charges and spin populations come from the DFT code's own form of intrinsic atomic orbitals, and bond orders are Wiberg–Mayer indices in similar orbitals.", "spin_orbit_coupling": "Only degenerate radicals' first-order lowering is counted, from their PBE0 orbitals, or for a free atom from the DFT code's built-in PBE atom."}, "check_against_measurements": "This kind of step is unchecked, as the check had no such case. On 16 measured enthalpies of reductive elimination (of H2, CH4, SiH4 or a halogen, mostly from groups 13 and 14), ωB97M-V is off by a mean of 11 kJ/mol (3.7%), and passes the marks that were set beforehand.", "check_of_the_search": "Of 139 random reactions that were searched again, with 2.5 times the effort and other random starts, 0 of 263 species and 2 of 32 saddles came out over 4 kJ/mol lower. The largest fall in a barrier was 41 kJ/mol (13%). The reaction enthalpies moved by a mean of 0.1 kJ/mol (0.04%). That leaves out 1 whose repeat hadn't ended.", "products_less_reactants": {"enthalpy_at_298_K_kJ_per_mol": {"ωB97M-V": 108.8, "PBE0-D3(BJ)": 118.8, "r²SCAN-D4": 109.5, "ωB97M(2)": 111.8, "CCSD(T)": 110.9}, "agreement": "The 5 values agree on its sign. They span 10 kJ/mol, or 9% of ωB97M-V's.", "its_parts_kJ_per_mol": {"ωB97M-V electronic energy": 126.2, "spin–orbit shift": 0.0, "PBE0-D3(BJ) zero-point energy": -18.4, "heating to 298 K": 0.9}, "PBE0-D3(BJ)_entropy_at_298_K_J_per_mol_K": 166, "ωB97M-V_Gibbs_energy_at_1_bar_kJ_per_mol": {"298 K": 59, "500 K": 23, "700 K": -13}, "D3(BJ)_dispersion's_part_of_PBE0's_value_kJ_per_mol": 14.0}, "barrier": {"path": "One step, in the reactant's spin, in which a hydrogen moves from the ligand's β carbon to the centre, through a four-membered ring. No other mechanism was searched, and one may be faster.", "no_result": "In 48 tries the learned potential OrbMol-v2 found no saddle point that joins these reactants and products. That doesn't show that there is none."}, "species": [{"species": "Ga(iBu)Cl2", "name": "dichloro(isobutyl)gallium", "formula": "C4H9Cl2Ga", "spin": "singlet", "starts_relaxed": {"by the learned potential": 32, "by DFT, until clearly higher": 3}, "in_PBE0-D3(BJ)": {"bonds_to_the_centre": [{"ligand": "iBu", "count": 1, "distances_Å": {"Ga–C": 1.948}, "bond_order": 0.88, "relaxed_force_constant_N_per_m": 230, "ligand's_intrinsic_charge_e": -0.18}, {"ligand": "Cl", "count": 2, "distances_Å": {"Ga–Cl": 2.136}, "bond_order": 0.96, "relaxed_force_constant_N_per_m": 230, "ligand's_intrinsic_charge_e": -0.32}], "angles_degrees": {"C–Ga–Cl": [119, 128], "Cl–Ga–Cl": [112]}, "centre's_charge_e": {"intrinsic": 0.82, "Bader": 1.46}, "dipole_moment_D": 3.47, "highest_filled_level_eV": -8.29, "orbital_gap_eV": 7.18, "zero_point_energy_kJ_per_mol": 326.3, "entropy_at_298_K_J_per_mol_K": 424, "strongest_harmonic_infrared_bands_[cm⁻¹,km/mol]": [[420, 100], [485, 30], [3037, 36], [3111, 46], [3123, 50]], "atoms_Å": "Ga 0.000 0.000 0.000; C -2.669 1.249 -1.708; C -2.429 1.689 -0.272; C -3.226 0.844 0.709; C -0.945 1.702 0.073; H -2.364 0.208 -1.853; H -2.111 1.868 -2.413; H -3.727 1.318 -1.967; H -2.779 2.725 -0.179; H -3.068 1.173 1.739; H -4.296 0.904 0.499; H -2.939 -0.209 0.641; H -0.771 2.075 1.087; H -0.382 2.361 -0.596; Cl -0.775 -1.930 -0.488; Cl 2.089 -0.063 0.451"}}, {"species": "GaHCl2", "name": "dichlorohydridogallium", "formula": "HCl2Ga", "spin": "singlet", "starts_relaxed": {"by the learned potential": 16, "by DFT, until clearly higher": 3}, "in_PBE0-D3(BJ)": {"bonds_to_the_centre": [{"ligand": "H", "count": 1, "distances_Å": {"Ga–H": 1.528}, "bond_order": 0.89, "relaxed_force_constant_N_per_m": 253, "ligand's_intrinsic_charge_e": -0.14}, {"ligand": "Cl", "count": 2, "distances_Å": {"Ga–Cl": 2.119}, "bond_order": 1.0, "relaxed_force_constant_N_per_m": 253, "ligand's_intrinsic_charge_e": -0.31}], "angles_degrees": {"Cl–Ga–Cl": [115], "Cl–Ga–H": [122]}, "centre's_charge_e": {"intrinsic": 0.76, "Bader": 1.45}, "dipole_moment_D": 1.77, "highest_filled_level_eV": -9.17, "orbital_gap_eV": 7.42, "zero_point_energy_kJ_per_mol": 24.7, "entropy_at_298_K_J_per_mol_K": 300, "strongest_harmonic_infrared_bands_[cm⁻¹,km/mol]": [[135, 7], [412, 23], [440, 158], [607, 68], [2084, 72]], "atoms_Å": "Ga 0.000 0.000 0.000; H 0.403 -0.931 -1.143; Cl -0.056 2.107 -0.217; Cl -0.547 -0.722 1.916"}}, {"species": "Me2C=CH2", "name": "isobutene", "formula": "C4H8", "smiles": "C=C(C)C", "spin": "singlet"}], "run_times": ["search over shapes, conformers and spins, with the learned potential OrbMol-v2, 3 runs (4 to 16 atoms): 16 to 86 s each on 4 vCPUs (AMD EPYC, Intel Xeon).", "PBE0-D3(BJ) relaxations and vibrations, in the DFT code (16 atoms): 348 s on 8 vCPUs (AMD EPYC).", "single points in four functionals, with PBE0's charges and bond orders, in the DFT code (16 atoms): 102 s on 8 vCPUs (AMD EPYC).", "PBE0-D3(BJ) relaxations and vibrations, in the DFT code, 2 runs (4 to 12 atoms): 16 to 82 s each on 4 vCPUs (AMD EPYC).", "single points in four functionals, with PBE0's charges and bond orders, in the DFT code, 2 runs (4 to 12 atoms): 36 to 53 s each on 4 vCPUs (AMD EPYC).", "CCSD(T) in a triple-zeta basis, and MP2 in a quadruple-zeta one, in the DFT code (16 atoms): 295 s on 16 vCPUs (AMD EPYC).", "CCSD(T) in a triple-zeta basis, and MP2 in a quadruple-zeta one, in the DFT code, 2 runs (4 to 12 atoms): 11 to 16 s each on 8 vCPUs (AMD EPYC).", "search for the saddle point, with the learned potential OrbMol-v2 (16 atoms): 708 s on 4 vCPUs (AMD EPYC)."]}